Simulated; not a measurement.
{"formula": "Cs2HgSe2", "space_group": "Pbam", "property": "the band gap as a Kohn–Sham gap plus an explicit derivative discontinuity", "method": {"name": "the GLLB-SC potential, starting from the crystal as relaxed in r²SCAN+rVV10", "program": "GPAW 26.7.0", "run_in": "GLLB-SC", "in_general": "Kuisma and colleagues' potential (2010) models exact exchange, and jumps when an electron is added. It runs self-consistently on the ground state's structure, in any antiferromagnetic order, without spin–orbit coupling. Against measured gaps (Tran and Blaha's list, 2017), at measured cells, ours err by 0.35 eV without bias for 29 common s–p semiconductors. They average 0.8 eV too high for 19 wide-gap insulators, and 0.9 too low for four copper(I) compounds. GPAW gives the levels and the discontinuity, and our own scripts find the band edges. Any check in JDFTx uses pseudopotentials from an atomic solver of our own, since it can't read GPAW's files."}, "structure": {"cell": {"a": 8.221, "b": 10.265, "c": 4.734}, "sites": [["Cs", "4g", 0.1057, 0.3314, 0], ["Hg", "2b", 0, 0, 0.5], ["Se", "4h", 0.2282, 0.5933, 0.5]], "relaxed_in": "r²SCAN+rVV10", "starting_structure": "a measured one from the Crystallography Open Database"}, "values": {"band_gap_in_GLLB-SC_in_eV": 3.85, "excess_of_the_least_direct_gap_over_the_band_gap_in_GLLB-SC_in_eV": 0.05}, "notes_on_the_results": {"notes": ["Band gap in GLLB-SC, by GPAW, on the structure that r²SCAN+rVV10 gave: 3.85 eV, indirect, from a point near k = (0.4, 0, 0) to Γ. The least direct gap is 3.89 eV, at Γ. Here k is in the reciprocal axes of the conventional cell.", "The Kohn–Sham levels lie 2.65 eV apart, and the derivative discontinuity raises the empty ones by 1.19 eV.", "Band gap in r²SCAN+rVV10 itself, by our DFT code in the ground state: 2.26 eV, indirect, from a point near k = (0.35, 0, 0) to Γ."]}, "run_times": {"this_calculation": ["GPAW, GLLB-SC ground state and band-edge search (10 atoms, 45 k-points): 4.3 min on 16 vCPUs (AMD EPYC)."]}}